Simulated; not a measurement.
{"formula": "Ag(AsF6)F", "space_group": "Imma", "property": "infrared spectrum", "method": {"name": "r²SCAN, from the harmonic vibrations at Γ and the Born charges, with those charges from Berry phases, and with the electronic permittivity in HSE06", "program": "dft", "known_error": "In our tests of r²SCAN on 200 measured infrared and Raman lines of 41 crystals, half of the frequencies were within 1.6% and nine in ten within 7%, soft ones worst, but no intensity was compared with a measurement; none of those tests was on a magnet."}, "notes": ["In our tests HSE06's electronic permittivity was 5% below the measured one in MnO, and 7 to 25% below PBEsol+U's in four oxides.", "By symmetry, the optical modes are 6Ag + 4B1g + 5B2g + 6B3g, seen in Raman spectra alone; 9B1u + 8B2u + 7B3u, seen in infrared spectra alone; and 6Au, seen in neither.", "Only a few kinds of bond are examined in naming a mode's motion, so it may also stretch others.", "The lines are at their harmonic, transverse frequencies. Stability away from Γ wasn't calculated. Intensities are areas, averaged over directions and for a mole of the formula as it's written. A relative one has the largest as 100, and is null where symmetry forbids the line. Brackets give the direction of the field that is absorbed. Only the main shares of the kinetic energy are given.", "The remaining notes are on the crystal's structure and ground state.", "r²SCAN can choose the wrong magnetic order, or give one to a crystal that really has none."], "caution": "Some of these results are doubtful; see the notes after them.", "values": {"infrared_active_lines": 24, "strongest_line_cm-1": 529, "its_intensity_km_per_mol": 599, "total_intensity_km_per_mol": 2281, "highest_polar_longitudinal_frequency_cm-1": 774, "lines": [{"frequency_cm-1": 25, "symmetry": "B2u (∥ b)", "relative_intensity": 1, "raman_active": false, "kinetic_energy": "F 48%, As 33%, Ag 18%", "motion": "shifts AsF₆ groups"}, {"frequency_cm-1": 36, "symmetry": "B1g", "relative_intensity": null, "raman_active": true, "kinetic_energy": "F 100%", "motion": "turns AsF₆ groups"}, {"frequency_cm-1": 40, "symmetry": "B2g", "relative_intensity": null, "raman_active": true, "kinetic_energy": "F 100%", "motion": "turns AsF₆ groups"}, {"frequency_cm-1": 41, "symmetry": "B1u (∥ c)", "relative_intensity": 0, "raman_active": false, "kinetic_energy": "F 50%, As 32%, Ag 18%", "motion": "shifts AsF₆ groups"}, {"frequency_cm-1": 52, "symmetry": "Au", "relative_intensity": null, "raman_active": false, "kinetic_energy": "F 53%, As 39%", "motion": "shifts AsF₆ groups"}, {"frequency_cm-1": 59, "symmetry": "B3u (∥ a)", "relative_intensity": 1, "raman_active": false, "kinetic_energy": "Ag 55%, F 32%"}, {"frequency_cm-1": 76, "symmetry": "B3g", "relative_intensity": null, "raman_active": true, "kinetic_energy": "F 100%", "motion": "turns AsF₆ groups"}, {"frequency_cm-1": 84, "symmetry": "B1g", "relative_intensity": null, "raman_active": true, "kinetic_energy": "F 100%", "motion": "turns AsF₆ groups"}, {"frequency_cm-1": 102, "symmetry": "Au", "relative_intensity": null, "raman_active": false, "kinetic_energy": "Ag 88%"}, {"frequency_cm-1": 114, "symmetry": "Ag", "relative_intensity": null, "raman_active": true, "kinetic_energy": "F 100%", "motion": "turns AsF₆ groups"}, {"frequency_cm-1": 115, "symmetry": "B3u (∥ a)", "relative_intensity": 3, "raman_active": false, "kinetic_energy": "Ag 89%"}, {"frequency_cm-1": 121, "symmetry": "B2g", "relative_intensity": null, "raman_active": true, "kinetic_energy": "F 100%", "motion": "turns AsF₆ groups"}, {"frequency_cm-1": 131, "symmetry": "B1u (∥ c)", "relative_intensity": 0, "raman_active": false, "kinetic_energy": "F 52%, Ag 34%"}, {"frequency_cm-1": 147, "symmetry": "B3g", "relative_intensity": null, "raman_active": true, "kinetic_energy": "F 100%"}, {"frequency_cm-1": 149, "symmetry": "B2u (∥ b)", "relative_intensity": 14, "raman_active": false, "kinetic_energy": "Ag 40%, F 39%, As 21%", "motion": "shifts AsF₆ groups"}, {"frequency_cm-1": 165, "symmetry": "B1u (∥ c)", "relative_intensity": 5, "raman_active": false, "kinetic_energy": "Ag 55%, F 34%"}, {"frequency_cm-1": 195, "symmetry": "B2u (∥ b)", "relative_intensity": 3, "raman_active": false, "kinetic_energy": "F 94%"}, {"frequency_cm-1": 208, "symmetry": "Au", "relative_intensity": null, "raman_active": false, "kinetic_energy": "F 100%", "motion": "bends AsF₆ groups"}, {"frequency_cm-1": 217, "symmetry": "Ag", "relative_intensity": null, "raman_active": true, "kinetic_energy": "F 100%"}, {"frequency_cm-1": 219, "symmetry": "B3u (∥ a)", "relative_intensity": 0, "raman_active": false, "kinetic_energy": "F 100%", "motion": "bends AsF₆ groups"}, {"frequency_cm-1": 234, "symmetry": "B1u (∥ c)", "relative_intensity": 0, "raman_active": false, "kinetic_energy": "F 98%", "motion": "bends AsF₆ groups"}, {"frequency_cm-1": 237, "symmetry": "B2u (∥ b)", "relative_intensity": 3, "raman_active": false, "kinetic_energy": "F 97%", "motion": "bends AsF₆ groups"}, {"frequency_cm-1": 276, "symmetry": "B3u (∥ a)", "relative_intensity": 7, "raman_active": false, "kinetic_energy": "F 94%", "motion": "bends AsF₆ groups"}, {"frequency_cm-1": 280, "symmetry": "Au", "relative_intensity": null, "raman_active": false, "kinetic_energy": "F 97%", "motion": "bends AsF₆ groups"}, {"frequency_cm-1": 326, "symmetry": "B3g", "relative_intensity": null, "raman_active": true, "kinetic_energy": "F 100%", "motion": "bends AsF₆ groups"}, {"frequency_cm-1": 328, "symmetry": "B1u (∥ c)", "relative_intensity": 0, "raman_active": false, "kinetic_energy": "Ag 54%, F 46%", "motion": "stretches Ag–F"}, {"frequency_cm-1": 332, "symmetry": "Ag", "relative_intensity": null, "raman_active": true, "kinetic_energy": "F 100%", "motion": "bends AsF₆ groups"}, {"frequency_cm-1": 360, "symmetry": "B1g", "relative_intensity": null, "raman_active": true, "kinetic_energy": "F 100%", "motion": "bends AsF₆ groups"}, {"frequency_cm-1": 370, "symmetry": "B3g", "relative_intensity": null, "raman_active": true, "kinetic_energy": "F 100%", "motion": "bends AsF₆ groups"}, {"frequency_cm-1": 373, "symmetry": "B2u (∥ b)", "relative_intensity": 21, "raman_active": false, "kinetic_energy": "F 63%, As 36%", "motion": "bends AsF₆ groups"}, {"frequency_cm-1": 374, "symmetry": "B2g", "relative_intensity": null, "raman_active": true, "kinetic_energy": "F 100%", "motion": "bends AsF₆ groups"}, {"frequency_cm-1": 375, "symmetry": "B1u (∥ c)", "relative_intensity": 7, "raman_active": false, "kinetic_energy": "F 64%, As 34%", "motion": "bends AsF₆ groups"}, {"frequency_cm-1": 381, "symmetry": "B3u (∥ a)", "relative_intensity": 16, "raman_active": false, "kinetic_energy": "F 63%, As 34%", "motion": "bends AsF₆ groups"}, {"frequency_cm-1": 381, "symmetry": "Ag", "relative_intensity": null, "raman_active": true, "kinetic_energy": "F 100%", "motion": "bends AsF₆ groups"}, {"frequency_cm-1": 389, "symmetry": "B1u (∥ c)", "relative_intensity": 13, "raman_active": false, "kinetic_energy": "F 72%, As 26%", "motion": "bends AsF₆ groups"}, {"frequency_cm-1": 396, "symmetry": "B2u (∥ b)", "relative_intensity": 0, "raman_active": false, "kinetic_energy": "F 76%, As 23%", "motion": "bends AsF₆ groups"}, {"frequency_cm-1": 396, "symmetry": "Au", "relative_intensity": null, "raman_active": false, "kinetic_energy": "F 67%, As 31%", "motion": "bends AsF₆ groups"}, {"frequency_cm-1": 454, "symmetry": "B2g", "relative_intensity": null, "raman_active": true, "kinetic_energy": "F 100%", "motion": "stretches Ag–F"}, {"frequency_cm-1": 483, "symmetry": "B1g", "relative_intensity": null, "raman_active": true, "kinetic_energy": "F 100%", "motion": "stretches As–F antisymmetrically"}, {"frequency_cm-1": 529, "symmetry": "B3u (∥ a)", "relative_intensity": 100, "raman_active": false, "kinetic_energy": "F 84%, Ag 16%", "motion": "stretches Ag–F"}, {"frequency_cm-1": 539, "symmetry": "B2g", "relative_intensity": null, "raman_active": true, "kinetic_energy": "F 100%", "motion": "stretches As–F antisymmetrically"}, {"frequency_cm-1": 567, "symmetry": "B3g", "relative_intensity": null, "raman_active": true, "kinetic_energy": "F 100%", "motion": "stretches As–F antisymmetrically"}, {"frequency_cm-1": 582, "symmetry": "Ag", "relative_intensity": null, "raman_active": true, "kinetic_energy": "F 100%", "motion": "stretches As–F antisymmetrically"}, {"frequency_cm-1": 623, "symmetry": "B2u (∥ b)", "relative_intensity": 84, "raman_active": false, "kinetic_energy": "F 73%, As 27%", "motion": "stretches As–F antisymmetrically"}, {"frequency_cm-1": 624, "symmetry": "Au", "relative_intensity": null, "raman_active": false, "kinetic_energy": "F 72%, As 28%", "motion": "stretches As–F antisymmetrically"}, {"frequency_cm-1": 625, "symmetry": "B3u (∥ a)", "relative_intensity": 58, "raman_active": false, "kinetic_energy": "F 74%, As 26%", "motion": "stretches As–F antisymmetrically"}, {"frequency_cm-1": 630, "symmetry": "B1u (∥ c)", "relative_intensity": 6, "raman_active": false, "kinetic_energy": "F 73%, As 27%", "motion": "stretches As–F antisymmetrically"}, {"frequency_cm-1": 675, "symmetry": "B3g", "relative_intensity": null, "raman_active": true, "kinetic_energy": "F 100%", "motion": "stretches As–F"}, {"frequency_cm-1": 675, "symmetry": "Ag", "relative_intensity": null, "raman_active": true, "kinetic_energy": "F 100%", "motion": "stretches As–F symmetrically"}, {"frequency_cm-1": 744, "symmetry": "B1u (∥ c)", "relative_intensity": 36, "raman_active": false, "kinetic_energy": "F 70%, As 30%", "motion": "stretches As–F antisymmetrically"}, {"frequency_cm-1": 749, "symmetry": "B2u (∥ b)", "relative_intensity": 0, "raman_active": false, "kinetic_energy": "F 69%, As 31%", "motion": "stretches As–F antisymmetrically"}]}, "structure": {"cell": {"a": 7.554, "b": 11.202, "c": 6.528}, "sites": [["Ag", "4c", 0.25, 0.25, 0.25], ["As", "4a", 0, 0, 0], ["F", "4e", 0, 0.25, 0.3576], ["F", "8h", 0, 0.0011, 0.262], ["F", "16j", 0.1646, 0.1112, 0.9983]], "relaxed_in": "r²SCAN", "starting_structure": "a guess, made by putting other elements into another crystal's structure, and relaxing or resizing it with learned potentials"}, "ground_state": {"method": "r²SCAN", "program": "dft", "energy_above_hull_meV_per_atom": 0, "magnetic_order": "antiferromagnetic"}, "notes_on_the_results": {"notes": ["The second strongest line, at 623 cm⁻¹, is 84% as strong as the strongest, so a small error could make them change places.", "The Born charges, as means over directions and each element's atoms, are 2.56 for Ag, 4.07 for As and −0.95 for F. A line's dipole needn't follow from the mean Born charges, since their principal values run from 1.71 to 3.83 for Ag, from 3.09 to 4.79 for As and from −2.93 to −0.41 for F.", "The polar mode at 25 cm⁻¹ is so soft that a small error in the forces would move it far.", "The remaining notes are on the crystal's structure and ground state.", "Without a U, the gap in r²SCAN of a compound with moments on an open d shell can be several times too narrow."]}, "run_times": {"this_property": ["r²SCAN finite-difference Γ-point phonons with their ground state, 2 runs (18 atoms, spin-polarised): 5.2 min (75 k-points) and 18 min (384 k-points) on 16 vCPUs (AMD EPYC).", "r²SCAN single point with Berry-phase polarisation, 18 runs (18 atoms, 6×6×6 k-mesh, spin-polarised): 18 to 76 s each on 16 vCPUs, summing to 13 min.", "HSE06 single point (18 atoms, 32 k-points, spin-polarised): 32 s on 16 vCPUs (AMD EPYC).", "HSE06 DFPT permittivity and Born charges with their ground state (18 atoms, 32 k-points, further k-points of its own for the field's response, spin-polarised): 8.3 min on 32 vCPUs (Intel Xeon).", "Together these used 14 vCPU-hours."]}}